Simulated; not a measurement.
{"material": "amorphous SiO₂/largely crystalline HfO₂ with an oxide layer of 75% Sr and 25% Ge", "family": "dipole layers between amorphous silica and largely crystalline hafnia", "design": {"dopant": "Ge", "codopant": "Sr", "share": 75}, "added_cations_1e14_per_cm2": {"Ge": 1.81, "Sr": 5.44}, "method": "Learned potentials made this structure. NEP89 quenched the two films, and PET-MAD relaxed them, and then, with every mass set to 25 u, melted the middle of the stack at 5000 K, held it at 3200 K for 4.5 ps, cooled it to 1400 K in 9 ps and then to 100 K, and relaxed it. r²SCAN at 500 eV (PAW, Γ point, dipole correction) then relaxed it for up to 12 steps, towards 0.12 eV/Å. Atoms tagged 0 stayed where the potentials put them, and those tagged 2 moved as one body. The undoped stacks' and crystalline oxides' values were calculated beforehand in the DFT code, with the same PAW files. A threshold shift is the vacuum step of a blank, which is the same stack with a layer of HfO₂, less this stack's.", "check_against_measurements": "This method missed its check: for six elements, differences between mean shifts were 0.32 V off, where 0.25 was allowed and predicting no change gives 0.44. That supports a large change's direction, and not its size. The other quantities are unchecked. No measured shift was compared for Ge. Measured with Sr alone, in other stacks: the most negative of five caps of unknown dose (Kirsch et al., Applied Physics Letters, 2008), whose shifts were 0.25 to 0.6 V in size (Sivasubramani et al., VLSI Symposium 2007).", "limits": "There is no silicon channel, gate metal or fixed charge, and the layer was put at the interface by hand. The potentials have no explicit long-range electrostatics. PET-MAD's energies favour large dipoles more than r²SCAN's do, so it probably exaggerates differences between layers. The slab's free faces can set its gap. The melt's height is fixed by an assumed volume for each oxide, which the added thickness mostly repeats.", "note": "This is one small glass. Its step scatters from glass to glass by 0.6 to 1.2 V, depending on the layer, so only the mean of many is a prediction. A state's shares are as the DFT code divides it among the atoms, and another division would give other shares.", "zero_of_the_shifts": "The blank only adds HfO₂ to HfO₂, which should shift nothing, yet its vacuum step lies 0.26 ± 0.05 V from that of the stack with no layer, for an unknown cause. So the zero of these shifts is unsure by about that much, and those from the blank were mostly more negative than the measured ones.", "threshold_shift_of_all_cells_V": {"mean": -0.923, "standard_error": 0.083, "cells": 128, "mean_from_the_stack_with_no_layer": -0.659}, "r2SCAN": {"vacuum_step_hafnia_less_silica_eV": 1.477, "slab_gap_eV": 2.589, "highest_filled_state_shares": {"O": 0.95, "Si": 0.0, "Hf": 0.05, "Sr": 0.0, "Ge": 0.0}, "lowest_empty_state_shares": {"O": 0.7, "Si": 0.25, "Hf": 0.0, "Sr": 0.04, "Ge": 0.01}, "threshold_shift_V": -3.338, "largest_force_left_eV_per_angstrom": 0.102, "dopants": {"Ge": {"effective_coordination_number": 3.98, "oxygen_bond_angstrom": 1.736, "share_of_its_oxygens_on_Si": 0.57, "share_of_its_oxygens_on_Hf": 0.29}, "Sr": {"effective_coordination_number": 5.28, "oxygen_bond_angstrom": 2.551, "share_of_its_oxygens_on_Si": 0.6, "share_of_its_oxygens_on_Hf": 0.48}}, "Si_O_Si_bridges": 41, "oxygens_on_one_Si": 14, "O_O_bonds": 0}, "structure_from_the_learned_potentials": {"cell_angstrom": [10.5, 10.5, 29.0], "elements": "O O O O Si O Si O O O O O Si O O Si Si Si O Si Si O O O Si O Si O O Si O O O Si O O O O O Si Si O O Si O O O O O Si Si O O O O O O Si Si O Si O O O Si Si O O Si O O Si O Hf Hf O O O O O O O O O O O O Hf O O Hf Hf O O O Hf Hf O O Hf O Hf Hf O Hf Hf Hf Hf O O Hf O Hf O O O O O O O O O O Hf O O O O Hf Hf Hf Hf O O O O Hf O Hf O O Hf O O Sr O Ge O Sr Sr O O Sr O Sr O O O O Ge O Sr", "tags": "010011110010000101000110111100010010000011101100100010111111000110101101212112222211122112221222111211121121112222121111211121222112122222212111111111111111111111", "positions_angstrom": [[7.958, 3.794, 7.586], [6.155, 8.446, 9.956], [5.118, 6.359, 5.286], [9.864, 5.05, 6.035], [3.053, 9.332, 9.594], [0.637, 3.048, 9.667], [3.916, 4.873, 10.367], [8.135, 0.078, 12.746], [9.252, 0.925, 7.737], [0.346, 1.408, 5.604], [4.727, 3.99, 11.486], [6.62, 9.999, 7.6], [1.799, 3.466, 8.548], [5.679, 4.941, 7.374], [5.818, 0.955, 5.427], [2.104, 6.854, 16.676], [1.825, 1.175, 6.282], [9.922, 6.126, 16.257], [1.164, 7.209, 6.492], [4.845, 2.131, 5.977], [5.746, 4.946, 5.742], [6.41, 3.379, 9.651], [4.502, 1.556, 10.941], [1.703, 10.051, 6.287], [3.143, 0.975, 11.734], [9.928, 7.391, 10.605], [10.105, 6.914, 12.192], [6.952, 2.349, 11.841], [5.318, 7.782, 7.615], [0.31, 5.913, 7.066], [3.46, 8.271, 5.941], [3.476, 0.566, 13.212], [8.858, 8.914, 8.766], [5.643, 9.071, 8.549], [3.336, 8.06, 10.539], [2.117, 8.838, 8.366], [7.311, 4.863, 5.277], [4.976, 3.59, 5.225], [1.847, 2.175, 7.57], [2.095, 8.552, 6.767], [9.052, 7.403, 9.267], [3.161, 7.334, 15.509], [7.97, 0.623, 10.08], [9.296, 1.217, 6.108], [0.615, 7.348, 16.155], [3.248, 3.87, 9.218], [4.357, 10.012, 8.866], [9.771, 6.56, 8.092], [7.694, 6.482, 9.474], [6.4, 3.652, 8.058], [5.002, 7.804, 6.015], [8.697, 2.614, 5.531], [9.823, 5.328, 12.178], [8.28, 0.032, 5.558], [0.029, 0.397, 9.901], [9.539, 2.143, 11.528], [5.042, 5.964, 9.911], [9.122, 0.025, 9.085], [8.13, 1.169, 11.646], [1.174, 7.448, 12.532], [6.719, 10.214, 5.962], [3.318, 1.574, 5.704], [5.481, 2.404, 7.487], [1.711, 1.911, 11.721], [0.433, 1.762, 10.711], [8.514, 4.124, 6.089], [2.526, 10.432, 10.628], [6.064, 8.851, 5.338], [5.611, 2.726, 10.993], [9.277, 7.734, 13.269], [1.253, 4.799, 7.799], [6.342, 6.866, 10.422], [6.229, 2.438, 21.951], [7.606, 10.455, 17.071], [7.694, 2.435, 23.344], [2.928, 4.159, 18.902], [8.532, 6.895, 15.867], [0.976, 5.938, 21.954], [0.976, 9.442, 21.951], [0.979, 2.441, 21.961], [8.952, 9.451, 21.753], [3.74, 7.692, 23.71], [10.006, 0.743, 20.186], [7.879, 4.038, 19.004], [7.384, 6.774, 18.662], [6.546, 4.184, 23.773], [3.703, 9.452, 21.754], [2.858, 9.491, 18.206], [5.152, 0.78, 20.156], [3.738, 4.19, 23.72], [5.116, 7.686, 22.244], [7.699, 5.935, 23.342], [0.33, 1.101, 15.214], [1.301, 7.691, 23.763], [8.954, 2.439, 21.762], [5.11, 0.688, 22.243], [3.441, 4.031, 16.85], [6.739, 1.496, 16.09], [9.982, 7.624, 20.075], [10.36, 0.691, 22.246], [2.487, 2.417, 16.24], [5.807, 9.44, 19.653], [3.896, 2.405, 19.585], [6.552, 7.686, 23.769], [4.125, 5.776, 19.451], [6.842, 3.098, 17.464], [7.699, 9.44, 23.34], [0.901, 1.021, 17.084], [10.454, 2.464, 17.96], [0.983, 9.717, 18.652], [2.448, 5.938, 23.34], [6.226, 9.437, 21.954], [2.447, 2.439, 23.348], [8.986, 4.19, 23.717], [5.087, 4.202, 20.163], [1.295, 0.688, 23.772], [5.886, 6.668, 14.811], [10.071, 4.958, 15.164], [2.38, 9.969, 16.406], [7.777, 1.57, 18.456], [8.986, 0.688, 23.718], [9.552, 10.172, 17.214], [4.845, 5.713, 17.6], [8.956, 5.818, 19.503], [6.543, 0.688, 23.769], [2.742, 1.081, 18.694], [3.737, 0.691, 23.716], [1.298, 4.192, 23.775], [10.364, 7.691, 22.241], [9.277, 2.57, 19.521], [6.737, 6.709, 16.812], [10.362, 4.188, 22.249], [4.956, 7.659, 20.082], [8.953, 5.941, 21.757], [8.991, 7.692, 23.71], [3.706, 5.936, 21.757], [2.448, 9.443, 23.338], [3.704, 2.443, 21.762], [5.111, 4.184, 22.248], [9.932, 5.757, 17.813], [6.227, 5.934, 21.958], [9.674, 9.466, 19.376], [2.642, 7.4, 18.126], [7.631, 9.517, 18.968], [0.427, 9.268, 14.607], [2.578, 5.51, 11.017], [2.706, 7.065, 11.815], [1.938, 5.271, 16.652], [1.024, 3.244, 14.435], [8.951, 4.327, 10.241], [7.07, 4.678, 16.303], [3.988, 6.966, 12.953], [7.053, 8.573, 13.598], [3.901, 4.591, 14.877], [4.293, 0.781, 15.586], [6.779, 6.667, 11.92], [4.896, 2.746, 17.771], [6.82, 8.847, 16.193], [4.894, 9.721, 17.967], [4.226, 6.274, 14.573], [10.179, 4.254, 20.196], [7.93, 5.258, 14.007]]}, "structure_after_r2SCAN": {"cell_angstrom": [10.5, 10.5, 29.0], "elements": "O O O O Si O Si O O O O O Si O O Si Si Si O Si Si O O O Si O Si O O Si O O O Si O O O O O Si Si O O Si O O O O O Si Si O O O O O O Si Si O Si O O O Si Si O O Si O O Si O Hf Hf O O O O O O O O O O O O Hf O O Hf Hf O O O Hf Hf O O Hf O Hf Hf O Hf Hf Hf Hf O O Hf O Hf O O O O O O O O O O Hf O O O O Hf Hf Hf Hf O O O O Hf O Hf O O Hf O O Sr O Ge O Sr Sr O O Sr O Sr O O O O Ge O Sr", "tags": "010011110010000101000110111100010010000011101100100010111111000110101101212112222211122112221222111211121121112222121111211121222112122222212111111111111111111111", "positions_angstrom": [[7.958, 3.794, 7.586], [6.107, 8.415, 9.968], [5.118, 6.359, 5.286], [9.864, 5.05, 6.035], [3.072, 9.287, 9.59], [0.594, 3.096, 9.615], [3.884, 4.829, 10.411], [8.299, 0.221, 12.852], [9.252, 0.925, 7.737], [0.346, 1.408, 5.604], [4.729, 3.937, 11.494], [6.62, 9.999, 7.6], [1.799, 3.466, 8.548], [5.679, 4.941, 7.374], [5.818, 0.955, 5.427], [1.74, 7.348, 16.433], [1.825, 1.175, 6.282], [9.517, 6.713, 16.129], [1.164, 7.209, 6.492], [4.845, 2.131, 5.977], [5.746, 4.946, 5.742], [6.417, 3.385, 9.643], [4.524, 1.53, 10.786], [1.703, 10.051, 6.287], [3.197, 0.993, 11.678], [9.735, 7.149, 10.581], [10.022, 6.967, 12.231], [6.95, 2.321, 11.818], [5.318, 7.782, 7.615], [0.31, 5.913, 7.066], [3.46, 8.271, 5.941], [3.612, 0.743, 13.156], [8.858, 8.914, 8.766], [5.643, 9.071, 8.549], [3.293, 7.888, 10.322], [2.117, 8.838, 8.366], [7.311, 4.863, 5.277], [4.976, 3.59, 5.225], [1.847, 2.175, 7.57], [2.095, 8.552, 6.767], [8.961, 7.371, 9.212], [2.852, 7.818, 15.302], [8.009, 0.564, 10.136], [9.296, 1.217, 6.108], [0.264, 7.848, 15.891], [3.231, 3.851, 9.23], [4.357, 10.012, 8.866], [9.771, 6.56, 8.092], [7.568, 6.498, 9.258], [6.4, 3.652, 8.058], [5.002, 7.804, 6.015], [8.697, 2.614, 5.531], [9.879, 5.363, 12.386], [8.28, 0.032, 5.558], [0.068, 0.413, 9.867], [9.556, 2.199, 11.459], [4.984, 5.899, 9.862], [9.146, 0.02, 9.098], [8.189, 1.217, 11.663], [1.085, 7.527, 12.361], [6.719, 10.214, 5.962], [3.318, 1.574, 5.704], [5.481, 2.404, 7.487], [1.781, 1.909, 11.546], [0.442, 1.811, 10.65], [8.514, 4.124, 6.089], [2.603, 10.285, 10.736], [6.064, 8.851, 5.338], [5.618, 2.696, 10.958], [9.139, 7.921, 13.116], [1.253, 4.799, 7.799], [6.292, 6.793, 10.327], [5.818, 2.999, 21.785], [7.297, 11.036, 16.87], [7.283, 2.997, 23.178], [2.538, 4.706, 18.71], [8.133, 7.486, 15.703], [0.565, 6.5, 21.788], [0.566, 10.004, 21.785], [0.568, 3.003, 21.795], [8.541, 10.013, 21.587], [3.33, 8.253, 23.544], [9.632, 1.292, 20.026], [7.527, 4.578, 18.903], [6.993, 7.331, 18.576], [6.136, 4.745, 23.607], [3.293, 10.014, 21.588], [2.393, 9.981, 18.074], [4.76, 1.335, 19.977], [3.328, 4.751, 23.554], [4.706, 8.248, 22.078], [7.288, 6.496, 23.176], [0.056, 1.778, 14.981], [0.891, 8.252, 23.597], [8.544, 3.0, 21.596], [4.7, 1.25, 22.077], [3.124, 4.53, 16.728], [6.441, 2.114, 15.93], [9.59, 8.184, 19.941], [9.95, 1.253, 22.08], [2.2, 2.918, 16.111], [5.419, 9.994, 19.475], [3.475, 2.921, 19.449], [6.141, 8.248, 23.603], [3.706, 6.336, 19.32], [6.488, 3.626, 17.4], [7.288, 10.001, 23.174], [0.591, 1.626, 16.861], [10.1, 3.007, 17.781], [0.514, 10.251, 18.465], [2.038, 6.5, 23.174], [5.815, 9.999, 21.788], [2.036, 3.001, 23.182], [8.575, 4.752, 23.551], [4.671, 4.762, 19.992], [0.884, 1.25, 23.606], [5.619, 7.1, 14.721], [9.604, 5.441, 15.167], [1.965, 10.465, 16.266], [7.462, 2.094, 18.303], [8.575, 1.249, 23.552], [9.211, 10.725, 16.813], [4.466, 6.292, 17.449], [8.59, 6.368, 19.393], [6.132, 1.25, 23.603], [2.337, 1.594, 18.539], [3.326, 1.253, 23.55], [0.887, 4.754, 23.609], [9.953, 8.253, 22.075], [8.953, 3.119, 19.369], [6.347, 7.257, 16.752], [9.952, 4.749, 22.083], [4.529, 8.228, 19.898], [8.542, 6.502, 21.591], [8.58, 8.254, 23.544], [3.295, 6.498, 21.591], [2.037, 10.004, 23.172], [3.293, 3.005, 21.596], [4.7, 4.746, 22.082], [9.566, 6.44, 17.697], [5.817, 6.496, 21.792], [9.251, 10.009, 19.272], [2.21, 7.892, 17.903], [7.247, 10.072, 18.742], [-0.202, 9.911, 14.569], [2.573, 5.443, 11.123], [2.618, 7.1, 11.713], [1.61, 5.756, 16.345], [0.741, 3.994, 14.37], [8.859, 4.505, 10.498], [6.723, 5.247, 16.299], [3.909, 7.274, 12.815], [6.938, 8.813, 13.635], [3.645, 5.03, 14.74], [4.032, 1.146, 15.557], [6.841, 6.422, 11.756], [4.542, 3.256, 17.668], [6.414, 9.449, 16.008], [4.438, 10.227, 17.826], [3.96, 6.717, 14.497], [9.834, 4.816, 20.021], [7.522, 5.447, 14.062]]}, "run_times": ["melt and quench of 2 cells with the learned potential PET-MAD, 64 runs (162 atoms): 2,434 to 6,188 s each on 4 vCPUs (AMD EPYC, Intel Xeon).", "r²SCAN relaxation, 128 runs (162 atoms): 106 to 1,242 s each on 16 vCPUs (AMD EPYC, Intel Xeon).", "HSE06 single point, 4 runs (162 atoms): 413 to 866 s each on 16 vCPUs (AMD EPYC, Intel Xeon)."]}